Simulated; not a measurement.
{"material": "amorphous SiO₂/largely crystalline HfO₂ with an oxide layer of Yb", "family": "dipole layers between amorphous silica and largely crystalline hafnia", "design": {"dopant": "Yb", "codopant": null, "share": 50}, "added_cations_1e14_per_cm2": {"Yb": 7.26}, "method": "Learned potentials made this structure. NEP89 quenched the two films, and PET-MAD relaxed them, and then, with every mass set to 25 u, melted the middle of the stack at 5000 K, held it at 3200 K for 4.5 ps, cooled it to 1400 K in 9 ps and then to 100 K, and relaxed it. r²SCAN in VASP at 420 eV (PAW, Γ point, dipole correction) then relaxed it for up to 12 steps, towards 0.12 eV/Å. Atoms tagged 0 stayed where the potentials put them, and those tagged 2 moved as one body. A threshold shift is the vacuum step of a blank, which is the same stack with a layer of HfO₂, less this stack's. The learned potential is poor for open 4f shells, so it melted Lu in place of Yb, and only the DFT relaxation tells the two apart. There Yb is trivalent, with its 4f electrons held in the core, so their levels are left out of the gap. Our DFT code has no PAW file of Eu, Gd or Yb with 4f in the core, so VASP calculated these cells. The undoped ones are our DFT code's.", "check_against_measurements": "This method missed its check: for six elements, differences between mean shifts were 0.32 V off, where 0.25 was allowed and predicting no change gives 0.44. That supports a large change's direction, and not its size. The other quantities are unchecked. No measured shift was compared for Yb.", "limits": "There is no silicon channel, gate metal or fixed charge, and the layer was put at the interface by hand. The potentials have no explicit long-range electrostatics. PET-MAD's energies favour large dipoles more than r²SCAN's do, so it probably exaggerates differences between layers. The slab's free faces can set its gap. The melt's height is fixed by an assumed volume for each oxide, which the added thickness mostly repeats.", "note": "This is one small glass. Its step scatters from glass to glass by 0.6 to 1.2 V, depending on the layer, so only the mean of many is a prediction. A state's shares are of its weight inside VASP's PAW spheres, and another division would give other shares.", "zero_of_the_shifts": "The blank only adds HfO₂ to HfO₂, which should shift nothing, yet its vacuum step lies 0.26 ± 0.05 V from that of the stack with no layer, for an unknown cause. So the zero of these shifts is unsure by about that much, and those from the blank were mostly more negative than the measured ones.", "threshold_shift_of_all_cells_V": {"mean": -0.272, "standard_error": 0.088, "cells": 127, "mean_from_the_stack_with_no_layer": -0.004}, "r2SCAN": {"vacuum_step_hafnia_less_silica_eV": -3.872, "slab_gap_eV": 1.97, "highest_filled_state_shares": {"O": 0.93, "Si": 0.01, "Hf": 0.02, "Yb": 0.03}, "lowest_empty_state_shares": {"O": 0.15, "Si": 0.0, "Hf": 0.85, "Yb": 0.0}, "threshold_shift_V": 2.301, "largest_force_left_eV_per_angstrom": 0.26, "dopants": {"Yb": {"effective_coordination_number": 4.71, "oxygen_bond_angstrom": 2.163, "share_of_its_oxygens_on_Si": 0.53, "share_of_its_oxygens_on_Hf": 0.5}}, "Si_O_Si_bridges": 40, "oxygens_on_one_Si": 16, "O_O_bonds": 0}, "structure_from_the_learned_potentials": {"cell_angstrom": [10.5, 10.5, 29.0], "elements": "O Si Si O O Si Si O O Si O O O O O O Si Si O O O O O Si O O O O O Si O O Si Si Si O O O O O Si O Si O O Si O Si O O O O O O Si Si Si O Si O Si O O O O O Si Si Si O O O O O O O Hf O O Hf Hf O Hf O Hf O O Hf O O O Hf O O Hf O Hf O O Hf O O O O Hf O O O Hf Hf O O O Hf O Hf O Hf O O O Hf O Hf O Hf O O O Hf O O Hf O O Hf O Hf O O O Hf O O Yb Yb O Yb Yb O O O O Yb O Yb O O Yb O O O O Yb", "tags": "01110110100100100000110011110000010110001101001101000110001101001101100012212112121121211212222111121122221221122221211121122112121112212211212211111111111111111111", "positions_angstrom": [[3.617, 1.126, 7.506], [8.648, 9.574, 14.502], [6.803, 1.376, 14.723], [7.447, 0.221, 10.032], [2.63, 7.328, 5.68], [1.113, 9.966, 13.818], [2.193, 4.288, 12.224], [6.095, 4.151, 5.917], [2.531, 2.697, 16.21], [1.507, 3.139, 6.302], [9.418, 0.23, 6.133], [9.75, 6.542, 11.606], [2.141, 4.634, 6.063], [0.182, 6.115, 6.125], [6.064, 2.883, 10.281], [10.441, 2.784, 5.97], [6.279, 2.517, 6.107], [1.749, 6.162, 6.456], [7.219, 9.412, 6.985], [8.988, 1.961, 8.056], [2.903, 3.438, 13.457], [7.718, 0.271, 13.858], [2.459, 2.173, 5.406], [8.832, 9.543, 7.086], [1.948, 0.555, 14.704], [2.09, 8.422, 10.073], [7.629, 6.092, 10.277], [8.948, 8.275, 13.601], [9.32, 8.074, 6.69], [2.61, 7.685, 8.775], [4.846, 8.746, 6.446], [6.202, 2.205, 7.706], [6.778, 5.261, 6.907], [6.753, 6.728, 11.439], [9.443, 6.507, 7.061], [9.721, 1.586, 10.442], [3.42, 7.379, 11.983], [1.699, 2.822, 7.897], [9.465, 6.393, 8.693], [7.808, 2.2, 5.655], [9.954, 3.041, 11.186], [1.101, 10.278, 12.292], [3.26, 8.761, 6.223], [9.525, 5.689, 14.228], [5.09, 1.649, 5.39], [9.194, 1.832, 6.432], [2.804, 1.537, 9.922], [9.021, 6.713, 13.088], [9.324, 9.931, 8.585], [9.605, 4.27, 10.177], [3.969, 6.852, 9.089], [2.619, 8.9, 7.701], [6.53, 4.688, 8.407], [7.431, 6.297, 12.866], [3.858, 6.375, 10.754], [3.077, 2.262, 8.533], [6.088, 8.315, 7.352], [6.265, 6.781, 6.862], [9.199, 5.83, 10.186], [10.148, 10.231, 14.71], [3.602, 1.123, 5.875], [2.994, 4.98, 10.989], [8.343, 5.433, 6.562], [1.749, 6.509, 8.063], [1.739, 5.522, 13.236], [5.35, 6.013, 11.238], [5.746, 3.326, 8.784], [8.863, 0.844, 9.288], [6.371, 9.395, 10.165], [5.972, 8.356, 8.985], [3.092, 10.142, 5.373], [4.138, 3.494, 8.633], [3.683, 9.774, 16.758], [0.228, 7.839, 21.604], [0.276, 9.59, 23.559], [5.059, 10.171, 10.607], [1.642, 9.588, 22.084], [1.588, 8.491, 14.244], [9.375, 9.656, 19.605], [6.891, 2.582, 22.102], [10.404, 7.796, 19.491], [5.48, 0.836, 21.614], [5.358, 4.151, 19.447], [1.371, 2.664, 19.907], [9.483, 4.332, 23.194], [7.88, 9.31, 15.916], [8.335, 9.586, 23.624], [10.354, 4.348, 19.448], [10.339, 3.06, 15.194], [8.002, 4.331, 21.816], [5.519, 0.612, 15.322], [6.891, 6.082, 22.102], [3.078, 9.586, 23.618], [8.337, 6.086, 23.624], [1.642, 2.587, 22.081], [3.645, 4.668, 18.537], [5.365, 7.986, 19.509], [1.161, 4.377, 17.833], [1.581, 0.852, 18.023], [6.894, 9.584, 22.098], [1.354, 9.586, 19.987], [9.043, 7.784, 17.94], [5.521, 2.582, 23.574], [5.475, 4.331, 21.616], [1.641, 6.088, 22.084], [2.757, 7.839, 21.8], [9.231, 6.031, 19.773], [8.006, 7.834, 21.81], [9.481, 7.834, 23.194], [2.548, 2.851, 18.198], [1.304, 6.097, 19.842], [5.477, 7.827, 21.615], [8.336, 2.581, 23.627], [9.483, 0.835, 23.193], [5.522, 6.08, 23.575], [2.318, 6.15, 17.887], [0.226, 4.337, 21.602], [2.64, 9.394, 18.294], [8.967, 3.047, 12.447], [6.681, 2.565, 19.94], [0.278, 2.588, 23.56], [7.942, 2.57, 17.94], [6.741, 9.534, 19.943], [4.224, 4.336, 23.196], [5.52, 9.584, 23.565], [8.066, 9.563, 18.015], [2.456, 6.06, 15.898], [2.759, 0.836, 21.798], [4.251, 2.277, 19.112], [4.224, 7.835, 23.196], [4.193, 9.768, 19.575], [6.267, 6.078, 19.803], [0.053, 0.825, 19.469], [2.755, 4.34, 21.8], [0.277, 6.086, 23.56], [5.534, 0.786, 19.541], [0.23, 0.842, 21.602], [4.226, 0.834, 23.194], [7.687, 2.281, 15.793], [9.033, 4.302, 17.789], [8.008, 0.834, 21.807], [2.929, 7.146, 13.901], [3.079, 2.587, 23.611], [3.078, 6.089, 23.615], [5.807, 1.438, 11.653], [8.59, 3.778, 14.263], [9.388, 0.805, 17.603], [0.505, 1.301, 16.061], [2.79, 10.265, 10.976], [4.63, 7.687, 14.66], [0.982, 3.35, 11.69], [6.408, 8.105, 17.787], [6.228, 2.411, 13.626], [1.523, 4.326, 15.058], [1.231, 7.934, 17.907], [7.831, 6.045, 18.164], [9.333, 2.505, 19.535], [3.706, 7.483, 18.544], [5.426, 9.037, 15.925], [6.85, 8.367, 11.351], [6.753, 0.754, 17.97], [3.981, 0.833, 12.57], [6.507, 4.139, 17.866], [3.748, 1.667, 14.378]]}, "structure_after_r2SCAN": {"cell_angstrom": [10.5, 10.5, 29.0], "elements": "O Si Si O O Si Si O O Si O O O O O O Si Si O O O O O Si O O O O O Si O O Si Si Si O O O O O Si O Si O O Si O Si O O O O O O Si Si Si O Si O Si O O O O O Si Si Si O O O O O O O Hf O O Hf Hf O Hf O Hf O O Hf O O O Hf O O Hf O Hf O O Hf O O O O Hf O O O Hf Hf O O O Hf O Hf O Hf O O O Hf O Hf O Hf O O O Hf O O Hf O O Hf O Hf O O O Hf O O Yb Yb O Yb Yb O O O O Yb O Yb O O Yb O O O O Yb", "tags": "01110110100100100000110011110000010110001101001101000110001101001101100012212112121121211212222111121122221221122221211121122112121112212211212211111111111111111111", "positions_angstrom": [[3.617, 1.126, 7.506], [8.585, 9.579, 14.324], [6.799, 1.43, 14.558], [7.472, 0.182, 10.061], [2.63, 7.328, 5.68], [1.069, 9.953, 13.688], [2.232, 4.294, 12.14], [6.095, 4.151, 5.917], [2.267, 2.759, 16.024], [1.507, 3.139, 6.302], [9.418, 0.23, 6.133], [9.8, 6.527, 11.555], [2.141, 4.634, 6.063], [0.182, 6.115, 6.125], [6.108, 2.866, 10.264], [10.441, 2.784, 5.97], [6.279, 2.517, 6.107], [1.749, 6.162, 6.456], [7.219, 9.412, 6.985], [8.988, 1.961, 8.056], [2.909, 3.557, 13.45], [7.625, 0.254, 13.666], [2.459, 2.173, 5.406], [8.832, 9.543, 7.086], [1.877, 0.532, 14.607], [2.122, 8.424, 10.084], [7.72, 5.761, 10.353], [8.913, 8.23, 13.522], [9.32, 8.074, 6.69], [2.61, 7.685, 8.775], [4.846, 8.746, 6.446], [6.202, 2.205, 7.706], [6.778, 5.261, 6.907], [6.841, 6.554, 11.407], [9.443, 6.507, 7.061], [9.768, 1.554, 10.42], [3.496, 7.346, 11.95], [1.699, 2.822, 7.897], [9.465, 6.393, 8.693], [7.808, 2.2, 5.655], [10.072, 3.021, 11.085], [1.115, 10.287, 12.172], [3.26, 8.761, 6.223], [9.649, 5.669, 14.188], [5.09, 1.649, 5.39], [9.194, 1.832, 6.432], [2.854, 1.522, 9.923], [9.102, 6.673, 13.033], [9.324, 9.931, 8.585], [9.891, 4.253, 10.044], [3.969, 6.852, 9.089], [2.619, 8.9, 7.701], [6.53, 4.688, 8.407], [7.519, 6.136, 12.882], [3.913, 6.347, 10.708], [3.077, 2.262, 8.533], [6.088, 8.315, 7.352], [6.265, 6.781, 6.862], [9.303, 5.747, 10.144], [10.072, 10.255, 14.515], [3.602, 1.123, 5.875], [3.047, 4.953, 10.913], [8.343, 5.433, 6.562], [1.749, 6.509, 8.063], [1.68, 5.576, 13.046], [5.396, 5.944, 11.21], [5.746, 3.326, 8.784], [8.875, 0.837, 9.277], [6.448, 9.305, 10.206], [5.972, 8.356, 8.985], [3.092, 10.142, 5.373], [4.138, 3.494, 8.633], [3.697, 9.937, 16.632], [0.098, 7.879, 21.336], [0.147, 9.63, 23.291], [5.15, 10.026, 10.783], [1.512, 9.628, 21.816], [1.524, 8.473, 14.124], [9.284, 9.683, 19.396], [6.761, 2.622, 21.835], [10.308, 7.839, 19.234], [5.35, 0.876, 21.346], [5.244, 4.181, 19.175], [1.262, 2.705, 19.669], [9.353, 4.372, 22.927], [7.797, 9.377, 15.741], [8.205, 9.626, 23.356], [10.231, 4.398, 19.208], [10.151, 3.062, 14.979], [7.873, 4.371, 21.548], [5.456, 0.758, 15.116], [6.761, 6.122, 21.834], [2.948, 9.626, 23.351], [8.207, 6.126, 23.356], [1.512, 2.627, 21.814], [3.524, 4.711, 18.318], [5.25, 8.035, 19.249], [1.028, 4.456, 17.629], [1.478, 0.886, 17.81], [6.764, 9.624, 21.83], [1.26, 9.621, 19.742], [8.94, 7.831, 17.714], [5.391, 2.622, 23.307], [5.346, 4.371, 21.348], [1.511, 6.128, 21.816], [2.627, 7.879, 21.532], [9.126, 6.086, 19.527], [7.876, 7.874, 21.543], [9.351, 7.874, 22.926], [2.418, 2.919, 17.964], [1.195, 6.152, 19.626], [5.347, 7.867, 21.348], [8.206, 2.621, 23.36], [9.353, 0.875, 22.925], [5.392, 6.12, 23.307], [2.222, 6.198, 17.668], [0.096, 4.377, 21.335], [2.549, 9.451, 18.054], [9.012, 3.181, 12.276], [6.554, 2.597, 19.7], [0.148, 2.628, 23.292], [7.839, 2.603, 17.733], [6.624, 9.582, 19.708], [4.094, 4.376, 22.929], [5.391, 9.624, 23.297], [7.976, 9.615, 17.819], [2.349, 6.082, 15.715], [2.63, 0.876, 21.53], [4.161, 2.321, 18.796], [4.095, 7.875, 22.929], [4.077, 9.8, 19.368], [6.15, 6.117, 19.552], [-0.044, 0.857, 19.22], [2.626, 4.38, 21.532], [0.147, 6.126, 23.293], [5.398, 0.824, 19.273], [0.101, 0.882, 21.334], [4.096, 0.874, 22.927], [7.673, 2.26, 15.676], [8.906, 4.352, 17.585], [7.878, 0.874, 21.54], [2.881, 7.134, 13.802], [2.949, 2.627, 23.343], [2.949, 6.129, 23.348], [5.872, 1.411, 11.598], [8.383, 3.849, 14.014], [9.295, 0.822, 17.425], [0.373, 1.37, 15.834], [2.879, 10.252, 10.955], [4.556, 7.682, 14.631], [1.075, 3.255, 11.684], [6.31, 8.164, 17.568], [6.47, 2.565, 13.463], [1.217, 4.463, 14.837], [1.139, 7.98, 17.673], [7.714, 6.098, 17.926], [9.242, 2.545, 19.3], [3.6, 7.537, 18.303], [5.375, 9.149, 15.715], [7.015, 8.187, 11.281], [6.665, 0.786, 17.76], [4.018, 0.948, 12.53], [6.396, 4.165, 17.622], [3.592, 1.736, 14.31]]}, "run_times": ["melt and quench of 2 cells with the learned potential PET-MAD, 64 runs (164 atoms): 2,050 to 5,884 s each on 4 vCPUs (AMD EPYC, Intel Xeon).", "r²SCAN relaxation in VASP, 128 runs (164 atoms): 921 to 14,231 s each on 16 vCPUs (AMD EPYC, Intel Xeon).", "HSE06 single point in VASP, 4 runs (164 atoms): 1,206 to 1,840 s each on 16 vCPUs (AMD EPYC)."]}